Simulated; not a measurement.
{"series": "Selective deposition: HfCl₄ [hafnium tetrachloride], after SiMe₂(NMe₂)₂ [bis(dimethylamino)dimethylsilane], on two surfaces. The first is bare Cu(111), and the second is each member in turn", "what_changes": "the second surface", "about": "These values are gathered from the members' own records, and the series may have further members that aren't given here. A pair of members is compared in the methods that have both. The methods disagree on it if two put it in opposite orders, each by more than any stated margin, and it's otherwise too close to tell if one is within that margin. Signs are counted likewise. A percentage is null where the mean size is within the margin. Agreement between methods doesn't show that they're right.", "quantities": [{"quantity": "the inhibitor's binding energy on the first clean surface less that on the second, in eV, which is negative where the first binds it more strongly", "methods_and_checks": ["Plane-wave PAW DFT, on periodic slabs. Learned potentials quenched any glass and proposed the poses and paths, and r²SCAN+rVV10 refined the lowest, so it gives the structures, bond lengths and charges. The other functionals' energies are single points on those structures, with hybrids only where the slab has a gap. A lower pose or path may exist, and only a few sorts of first reaction were searched. This method's transition states missed our check against measurements: r²SCAN+rVV10 put 18 of 19, mostly of small molecules on silicon and metals, lower against the gas than experiments do, and was off by 0.38 eV on average (76% of their mean size, or 3.7 decades in a rate at 250 °C), and rev-vdW-DF2 by 0.30 eV (59%). A second check judged r²SCAN+rVV10's mean errors by pass marks that we fixed beforehand. Its measurements are mostly of small molecules, and its desorptions mostly of weakly bound ones, near 200 K. The 55 free-energy barriers to desorption from metals were 22% off, mostly too high, which passes, but is no better than guessing one value for all (rev-vdW-DF2 was 30% off, mostly too low, and misses). Without Au and Ag r²SCAN+rVV10's error is 32%, which would miss. The 31 on bare oxides and graphite were 18% off, which passes (rev-vdW-DF2 was 29% off, and misses). The 20 prefactors of desorption were 1.5 decades off, mostly too high, which only just passes, but is no better than guessing one value for all. The 16 free-energy barriers to a first reaction on metals were 26% off, mostly too low, which misses (rev-vdW-DF2 was 26% off, mostly too low, and misses). The 14 free-energy barriers to a layer's decomposition on metals were 51% off, mostly too high, which misses, and is no better than guessing one value for all (rev-vdW-DF2 was 50% off, and misses). The worst was four times too high, in a perfect layer that left its fragments no free site, and 3 more layers gave no value. The 10 chances that a precursor reacts at a collision were 4.2 decades off, too high in 8, which misses, and is no better than guessing one value for all (rev-vdW-DF2 was 4.0 decades off, too high in 8, and misses). About half of those references are our estimates from the dose that saturates a face, whereas the calculation is for its best site. The 12 chances that H₂ or CH₄ reacts at a collision with a metal were 1.6 decades off, too high in 12, which passes (rev-vdW-DF2 was 1.0 decades off, too high in 10, and passes). The 43 full layers' densities were 27% off, which misses. On metals the outcome was right for 42 of 43 molecules that react on heating, and 18 of 27 that leave whole, which misses. Another 5 of its slowest cases hadn't ended. No rate was checked for a precursor of Mo, Ru or Hf, on a native oxide, or for any precursor on a layer. These are calculated steps on ideal slabs, and no forecast of whether or where a film grows, even where the methods agree. A rule that we built on such steps called 22 of 50 published cases of selective deposition rightly (44%), where always saying “no selectivity” gets 25."], "members": [{"member": "amorphous Al₂O₃ with 7.2 OH per nm²", "r²SCAN+rVV10": 0.25, "rev-vdW-DF2": 0.49, "optB88-vdW": 0.63}, {"member": "amorphous HfO₂ with 6.7 OH per nm²", "r²SCAN+rVV10": 0.08, "rev-vdW-DF2": 0.18, "optB88-vdW": 0.33}, {"member": "amorphous SiO₂ with 4.1 OH per nm²", "r²SCAN+rVV10": 0.14, "rev-vdW-DF2": 0.46, "optB88-vdW": 0.51}, {"member": "amorphous Ta₂O₅ with 4.7 OH per nm²", "r²SCAN+rVV10": 0.26, "rev-vdW-DF2": 0.47, "optB88-vdW": 0.57}, {"member": "amorphous TiO₂ with 4.1 OH per nm²", "r²SCAN+rVV10": 0.23, "rev-vdW-DF2": 0.38, "optB88-vdW": 0.48}, {"member": "hydroxylated monoclinic ZrO₂(-111), with 4.5 bridging OH per nm²", "note": "Its binding on ZrO₂ has these doubts. The face has rearranged under the bound molecule, in that 1 of its Zr–O bonds parted. The binding includes that, and no barrier to it was searched for.", "r²SCAN+rVV10": 0.43, "rev-vdW-DF2": 0.52, "optB88-vdW": 0.64}, {"member": "methylated amorphous SiO₂ (a model of SiOCH), with 2.8 Si–CH₃ and 1.4 OH per nm²", "r²SCAN+rVV10": -0.24, "rev-vdW-DF2": 0.09, "optB88-vdW": 0.16}, {"member": "β-Si₃N₄(0001) with 6.0 OH and 6.0 NH per nm²", "r²SCAN+rVV10": -0.17, "rev-vdW-DF2": 0.15, "optB88-vdW": 0.2}], "agreement": {"margin": 0.05, "all methods": {"on_each_member's_sign": {"agree": 6, "disagree": 2}, "on_each_pair's_order": {"agree": 18, "disagree": 1, "too_close_to_tell": 9}}, "rev-vdW-DF2 against r²SCAN+rVV10": {"on_each_member's_sign": {"agree": 6, "disagree": 2}, "on_each_pair's_order": {"agree": 19, "disagree": 1, "too_close_to_tell": 8}, "mean_difference": 0.22, "mean_absolute_difference_as_percent_of_the_mean_size": 97.8, "mean_absolute_difference_in_changes_between_members_as_percent_of_their_mean_size": 44.6}, "optB88-vdW against r²SCAN+rVV10": {"on_each_member's_sign": {"agree": 6, "disagree": 2}, "on_each_pair's_order": {"agree": 22, "disagree": 0, "too_close_to_tell": 6}, "mean_difference": 0.318, "mean_absolute_difference_as_percent_of_the_mean_size": 141.1, "mean_absolute_difference_in_changes_between_members_as_percent_of_their_mean_size": 32.3}}}]}